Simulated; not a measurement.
{"title": "AsH₂* + H* → AsH* + H₂(g), at neighbouring atoms of two dimers in one row (Ge–AsH₂ and Ge–H) on otherwise H-covered Si(001)-2×1", "sort": "elimination from an adsorbed fragment", "process": "epitaxy on Si from the vapour, or its doping, pretreatment or contamination", "equation": "AsH₂* + H* → AsH* + H₂(g)", "surface": "H-covered Si(001)-2×1: rows of dimers, eight to a cell. Each dangling bond bears H, except at the reacting site. The site is neighbouring atoms of two dimers in one row (Ge and Ge), of which the first bears AsH₂ and the second H. In the equation, * marks a group on the surface.", "series": [{"series": "elimination from an adsorbed fragment, as the reaction changes (crystal: Si; face: (001)-2×1; cover of the other sites: H; site: neighbouring atoms of two dimers in one row; site's atoms: Ge and Ge)", "what_changes": "the reaction", "here": "AsH₂* + H* → AsH* + H₂(g), at neighbouring atoms of two dimers in one row (Ge–AsH₂ and Ge–H)"}, {"series": "elimination from an adsorbed fragment, as the site's atoms change (reaction: AsH₂* + H* → AsH* + H₂(g); crystal: Si; face: (001)-2×1; cover of the other sites: H; site: neighbouring atoms of two dimers in one row)", "what_changes": "the site's atoms", "here": "at neighbouring atoms of two dimers in one row (Ge–AsH₂ and Ge–H)"}, {"series": "elimination from an adsorbed fragment, as the site changes (reaction: AsH₂* + H* → AsH* + H₂(g); crystal: Si; face: (001)-2×1; cover of the other sites: H; site's atoms: Ge and Ge)", "what_changes": "the site", "here": "at neighbouring atoms of two dimers in one row (Ge–AsH₂ and Ge–H)"}], "method": {"slab": "The slab has 7 atomic layers, and was built at the bulk's r²SCAN+rVV10 lattice constants. Its lowest two layers are held, as is the underside's ending of H. The top's reconstruction and cover were chosen, and weren't tested against others. For this record DFT relaxed all but the 64 held atoms of the slab's 162 (Ge₂Si₁₁₀AsH₄₉), in a periodic cell of 15.37 by 15.37 Å at 90° (2.36 nm²) that is 27.5 Å high.", "dft": "Plane-wave PAW DFT in our DFT code, with a cutoff of 510 eV (around which the plane waves fade out), the single k-point (0.25, 0.25), Gaussian smearing of 0.02 eV and a dipole correction. Each gas is one molecule in a box, at the same cutoff. Structures were converged on r²SCAN+rVV10's own forces, to 0.03 eV/Å unless a doubt says otherwise, by our optimiser, in which a learned potential only chooses the next point. Each energy is then a single point with a search for lower electronic states, magnetic ones included. The values in HSE06-D3(BJ), rev-vdW-DF2, RPBE and ωB97M-V are such single points on r²SCAN+rVV10's structures, and not those methods' own minima or saddles. RPBE has no dispersion term, so can put a state that dispersion binds, as it does a large adsorbed molecule, far too high.", "search": "Paths were searched with the potential PET-MAD (PET-MAD-S 1.6, learned from r²SCAN without spin), with D3(BJ) added. From 4 choices of reacting atoms it relaxed 284 poses with the bonds half made, tried to climb from 6 of them to saddles, and drove the bonds from 30 other starts, and found 31 paths, repeats included. The choices were of these sorts: the group's H leaves with the other site's H; the group's H leaves with the other site's H, and its As atom bonds to that site. 2 of the lowest paths were then tried in DFT. A path, or another reaction altogether, may exist.", "zero_point_terms": "They are harmonic, from the vibrations of 10 atoms at and around the reacting bonds, with all the others held. Each is for r²SCAN+rVV10's own states, and needn't suit a method whose value is between others.", "warnings": "The optimiser's points go through the program's interface for dynamics, which can warn of a trajectory's energy whenever the search jumps to an unrelated structure. A real change of electronic state at a given structure shows against its single point, and is then listed as a doubt."}, "known_errors": ["This sort of step hasn't been checked against measurements. Where 17 of our saddles' energies from the gas were set against experiments, mostly for small molecules on silicon and metals, r²SCAN+rVV10 was off by 0.38 eV on average (70% of their mean size), and too low in 16. On the same structures the error was 0.30 eV (55%) in rev-vdW-DF2, 0.28 eV (51%) in RPBE.", "In 94 random steps of this kind, a second search with two to four times the tries found a path more than 0.1 eV lower, or one with no barrier, in 6, where barriers averaged 1.0 eV. Six slower ones hadn't ended, and neither search can find a mechanism that wasn't among its routes.", "On our structures, mostly of non-metals, VASP's single points repeated 133 of r²SCAN+rVV10's barriers to 0.008 eV on average (1% of their mean size), and 159 reaction energies to 0.012 eV (1%). A finer k-mesh moved such values by under 0.01 eV on average (under 1%), and by 0.17 eV at most.", "Energies are electronic ones, extrapolated to no smearing, with no zero-point, thermal or entropy terms and no spin–orbit coupling. They hold for this slab and coverage, and the slab's size wasn't varied for this case."], "reacting_bonds": {"where_the_product's_search_began": "the group's H leaves with the other site's H", "bonds_to_form": ["H161–H159"], "bonds_to_break": ["As160–H161", "Ge15–H159"]}, "outcome": "No path for this step was found, so the barrier is unknown. One search ended thus: “The search hadn't ended after 540 DFT calculations.” The product is the lowest that a separate search with the potential found, relaxed by DFT.", "values": [{"quantity": "barrier", "definition": "No path was found.", "eV": null}, {"quantity": "reaction energy", "definition": "The energy of the products apart less that of the surface before the step. It's negative where the step releases energy.", "eV": {"r²SCAN+rVV10": 1.02, "HSE06-D3(BJ)": 1.08, "rev-vdW-DF2": 0.8, "RPBE": 0.75, "ωB97M-V": 1.2}, "agreement": "The slab's 4 methods with dispersion agree on the sign, and span 0.40 eV, or 39% of r²SCAN+rVV10's value. RPBE, without dispersion, has the same sign as r²SCAN+rVV10.", "zero_point_term_to_add_eV": {"r²SCAN+rVV10": -0.13}}], "states": {"about": "All of these are r²SCAN+rVV10's, unless a key names another method. An atom's number is its place in the cell, and a bonded neighbour is any atom within about 1.3 times the sum of the covalent radii, which at a saddle can be a mere contact. Energies count from the surface before the step, with any arriving gas far away. Stiff vibrations are the harmonic ones above 1300 cm⁻¹, of the atoms around the reacting bonds alone. Bader's charges are left out where their basins were doubtful, and on a slab with covalent bonds between like atoms, where their signs can mislead. Löwdin's are on another scale, and are too positive by the electrons that their orbitals miss, as their mean shows. A slab's gap and edges are those of the whole thin slab at its k-points, surface states and underside included, so they aren't the material's own. Those points omit Γ, so they can overstate even the slab's gap, and serve only to compare states. Where a molecule has no bound empty level, its LUMO is a state of its box. The dipole is the whole cell's, and is positive where its positive end is on top.", "in_order": [{"state": "the surface before the step", "is": "a minimum", "energy_eV": 0.0, "lengths_Å": {"H161–H159": 5.19, "As160–H161": 1.52, "Ge15–H159": 1.54}, "stiff_vibrations_per_cm": [2059, 2159, 2164, 2177], "bonded_neighbours_Å": {"Ge15": "H159 1.54, Si27 2.39, Si31 2.39, Si16 2.45", "H159": "Ge15 1.54", "As160": "H162 1.52, H161 1.52, Ge11 2.44", "H161": "As160 1.52"}, "loewdin_charges_e": {"Ge15": 0.02, "H159": -0.02, "As160": 0.04, "H161": 0.02, "mean of all atoms": 0.04}, "gap_eV": {"r²SCAN+rVV10": 1.99, "HSE06-D3(BJ)": 2.44}, "band_edges_from_the_vacuum_eV": {"r²SCAN+rVV10": {"highest_filled": -5.35, "lowest_empty": -3.37}, "HSE06-D3(BJ)": {"highest_filled": -5.6, "lowest_empty": -3.16}}, "dipole_e_Å": 0.23}, {"state": "the surface after the step", "is": "a minimum", "stiff_vibrations_per_cm": [2114, 2156], "bonded_neighbours_Å": {"Ge15": "Si27 2.37, Si16 2.45, Si31 2.46, As160 2.57", "As160": "H162 1.53, Ge15 2.57, Ge11 2.57"}, "loewdin_charges_e": {"Ge15": -0.02, "As160": 0.03, "mean of all atoms": 0.04}, "gap_eV": {"r²SCAN+rVV10": 1.76, "HSE06-D3(BJ)": 2.2}, "band_edges_from_the_vacuum_eV": {"r²SCAN+rVV10": {"highest_filled": -5.22, "lowest_empty": -3.46}, "HSE06-D3(BJ)": {"highest_filled": -5.45, "lowest_empty": -3.24}}, "dipole_e_Å": 0.17, "other_bonds_since_the_reactants": "Ge15–As160 formed"}, {"state": "the leaving gas", "is": "a molecule of H₂", "lengths_Å": {"H161–H159": 0.74}, "stiff_vibrations_per_cm": [4429], "bonded_neighbours_Å": {"H159": "H161 0.74", "H161": "H159 0.74"}, "loewdin_charges_e": {"H159": 0.04, "H161": 0.04, "mean of all atoms": 0.04}, "homo_lumo_gap_eV": {"r²SCAN+rVV10": 10.91, "HSE06-D3(BJ)": 11.49}}]}, "structures": {"about": "Positions in Å of the reacting groups and the atoms that hold them, with the vacuum along +z. The slab is periodic in its plane, so two bonded atoms may be printed a cell apart. The minima and saddles are r²SCAN+rVV10's.", "the surface before the step": "Ge11 8.40 7.68 15.03; Ge15 8.40 11.54 15.02; Si16 10.84 11.53 15.00; Si27 7.79 9.61 13.75; Si31 7.79 13.48 13.76; H159 7.84 11.54 16.45; As160 7.36 7.69 17.24; H161 8.19 6.51 17.70; H162 8.38 8.68 17.78", "the surface after the step": "Ge11 8.39 7.91 15.00; Ge15 8.39 11.31 15.00; Si16 10.84 11.48 14.98; Si27 7.87 9.61 13.44; Si31 7.75 13.41 13.89; As160 7.71 9.61 16.80; H162 6.27 9.61 16.27"}, "run_times": ["relaxations with the learned potential PET-MAD and D3(BJ) (162 atoms): 52 s on 8 vCPUs (AMD EPYC).", "search for the step's paths with the learned potential PET-MAD and D3(BJ), 2 runs (162 atoms): 3,434 to 6,300 s each on 16 vCPUs (AMD EPYC).", "r²SCAN+rVV10 relaxation in our DFT code, with the learned potential PET-MAD choosing the steps, 4 runs (160 to 162 atoms): 85 to 188 s each on 16 vCPUs (AMD EPYC, Intel Xeon).", "r²SCAN+rVV10 single point in our DFT code, with a search for lower electronic states, 8 runs (160 to 162 atoms): 107 to 995 s each on 16 vCPUs (AMD EPYC, Intel Xeon).", "r²SCAN+rVV10 search for saddles and their ends in our DFT code, with the learned potential PET-MAD choosing the steps, 2 runs (162 atoms): 21,111 to 24,770 s each on 16 vCPUs (AMD EPYC, Intel Xeon).", "search for the lowest product with the learned potential PET-MAD and D3(BJ) (162 atoms): 194 s on 16 vCPUs (Intel Xeon).", "r²SCAN+rVV10 relaxation of a molecule in our DFT code, with the learned potential PET-MAD choosing the steps (2 atoms): 23 s on 8 vCPUs (Intel Xeon).", "r²SCAN+rVV10 single point of a molecule in our DFT code, with a search for lower electronic states (2 atoms): 22 s on 8 vCPUs (Intel Xeon).", "rev-vdW-DF2 single point of a molecule in our DFT code, with a search for lower electronic states (2 atoms): 15 s on 8 vCPUs (Intel Xeon).", "RPBE single point of a molecule in our DFT code, with a search for lower electronic states (2 atoms): 8 s on 8 vCPUs (Intel Xeon).", "HSE06-D3(BJ) single point of a molecule in our DFT code, with a search for lower electronic states (2 atoms): 14 s on 8 vCPUs (Intel Xeon).", "ωB97M-V single point of a molecule in our DFT code, with a search for lower electronic states (2 atoms): 46 s on 8 vCPUs (Intel Xeon).", "rev-vdW-DF2 single point in our DFT code, with a search for lower electronic states, 4 runs (160 to 162 atoms): 86 to 205 s each on 16 vCPUs (AMD EPYC, Intel Xeon).", "RPBE single point in our DFT code, with a search for lower electronic states, 4 runs (160 to 162 atoms): 58 to 124 s each on 16 vCPUs (AMD EPYC, Intel Xeon).", "HSE06-D3(BJ) single point in our DFT code, with a search for lower electronic states, 2 runs (160 to 162 atoms): 22 s each on one H200.", "ωB97M-V single point in our DFT code, with a search for lower electronic states, 2 runs (160 to 162 atoms): 78 to 80 s each on one H200.", "r²SCAN+rVV10 force constants by finite differences in our DFT code, 4 runs (160 to 162 atoms): 576 to 1,078 s each on 16 vCPUs (AMD EPYC, Intel Xeon).", "r²SCAN+rVV10 force constants by finite differences in our DFT code (2 atoms): 36 s on 8 vCPUs (Intel Xeon).", "HSE06-D3(BJ) single point in our DFT code, with a search for lower electronic states, 2 runs (160 to 162 atoms): 924 to 1,452 s each on 16 vCPUs (AMD EPYC, Intel Xeon).", "a run of our DFT code that needed more memory, 2 runs (160 to 162 atoms): 1,440 to 1,823 s each on 16 vCPUs (Intel Xeon).", "ωB97M-V single point in our DFT code, with a search for lower electronic states, 2 runs (160 to 162 atoms): 995 to 1,181 s each on 32 vCPUs (AMD EPYC)."]}